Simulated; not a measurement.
{"formula": "Tl3Sc2US6", "space_group": "C2/m", "property": "orbital make-up of the electronic states", "method": {"name": "r²SCAN, with Löwdin's projections of the states", "program": "our DFT code", "known_error": "In our tests on 61 crystals, our DFT code and VASP agreed within 0.05 eV on a centre and 1 point on a share nine times in ten, but another choice of orbitals often changes a share by 10 to 60% of itself, and typically moves a centre by 0.1 eV, or by 0.3 for an early metal's d and 0.7 for a metal's p."}, "notes": ["Our DFT code projects the states on free atoms' orbitals, made orthogonal by Löwdin's method, and our own script averages over energy, so counts and shares are approximate.", "A shell's centre is the mean energy of the middle 80% of its filled states, over all its element's atoms, and its marks are the means around their 10% and 90% points. Its count includes its share of the bonds, so a formally empty shell has one too.", "Energies are from the valence-band top, and states are counted down to −12 eV, or −17 for Tl 6s, Tl 6p, Sc 3d, U 6d and S 3p. A shell may have gaps between its marks, so its centre is a mean and needn't be a level. Weight in a distant band can pull a mark far out, and the centre too.", "In reality the 5f states of U are much changed by spin–orbit coupling and by correlation, which are left out, so their figures are only a rough guide.", "The shares of the highest filled and the lowest empty state are means over any states that are degenerate with them. Those within 0.3 eV can differ, since a flatter band nearby can outweigh that state.", "The rest of the states lies in shells that aren't named, such as most elements' outer s, or in no orbital, as between the atoms. Most metals' empty p shells aren't projected on, so their neighbours' counts and shares take in part of that weight.", "The d shells of Sc and U are wide enough to take in part of the neighbours' states, so their weight in the filled states can be too high.", "These states are calculated without spin–orbit coupling, which would split Tl 6p, and could mix or swap the make-up of the band edges.", "The remaining notes are on the crystal's structure and ground state.", "A partly filled 5f shell has several states in r²SCAN, and a calculation can end in one that is up to 0.1 eV per atom above the lowest, with another gap and another ranking of the magnetic orders.", "The ground state's moments on uranium are the spins alone, without the orbital moments that spin–orbit coupling brings. The real moments on uranium, and their order, may be quite different, or they may vanish.", "r²SCAN puts the filled 5f levels of uranium too high and the empty ones too low, so the real gap may be much wider than r²SCAN's.", "The ground state's two gaps alone don't show whether spin–orbit coupling has inverted the bands.", "With spin–orbit coupling a gap in r²SCAN is usually too narrow, unless the bands are inverted, so it needn't be nearer the real one than the gap without.", "r²SCAN can choose the wrong magnetic order, or give one to a crystal that really has none."], "values": {"filled_shells": {"Tl 6s": {"electrons_per_atom": 1.9, "centre_eV": -5.77, "lower_mark_eV": -7.5, "upper_mark_eV": -2.5}, "Tl 6p": {"electrons_per_atom": 0.9, "centre_eV": null, "lower_mark_eV": null, "upper_mark_eV": -2.7}, "Sc 3d": {"electrons_per_atom": 1.6, "centre_eV": null, "lower_mark_eV": null, "upper_mark_eV": -1.9}, "U 6d": {"electrons_per_atom": 2.1, "centre_eV": null, "lower_mark_eV": null, "upper_mark_eV": -2.9}, "U 5f": {"electrons_per_atom": 3.1, "centre_eV": -0.36, "lower_mark_eV": -2.9, "upper_mark_eV": 0.0}, "S 3p": {"electrons_per_atom": 4.7, "centre_eV": -3.66, "lower_mark_eV": -5.3, "upper_mark_eV": -2.4}}, "shares_within_0.3_eV_of_the_valence_band_top_percent": {"U 5f": 84, "Sc 3d": 6, "S 3p": 4, "Tl 6p": 4, "the rest": 1}, "shares_within_0.3_eV_of_the_conduction_band_bottom_percent": {"Tl 6p": 42, "Sc 3d": 23, "S 3p": 11, "U 5f": 7, "U 6d": 7, "Tl 6s": 1, "the rest": 10}, "shares_of_the_highest_filled_state_percent": {"U 5f": 88, "S 3p": 7, "Sc 3d": 3, "Tl 6p": 1, "the rest": 1}, "shares_of_the_lowest_empty_state_percent": {"Tl 6p": 57, "S 3p": 17, "U 5f": 15, "Sc 3d": 2, "the rest": 9}}, "structure": {"cell": {"a": 6.756, "b": 11.679, "c": 7.856, "beta": 106.6}, "sites": [["Tl", "2a", 0, 0, 0], ["Tl", "4g", 0, 0.3355, 0], ["Sc", "4h", 0, 0.1665, 0.5], ["U", "2d", 0, 0.5, 0.5], ["S", "4i", 0.2118, 0, 0.6899], ["S", "8j", 0.24, 0.3242, 0.6931]], "relaxed_in": "r²SCAN", "starting_structure": "a calculated one from the Alexandria database"}, "ground_state": {"method": "r²SCAN", "program": "our DFT code", "energy_above_hull_meV_per_atom": 23, "magnetic_order": "antiferromagnetic"}, "notes_on_the_results": {"notes": ["Part of Tl 6p lies far down, among the s bands, which pull its lower mark down to −13.5 eV, and can pull its centre too, which comes out at −5.97 eV, so neither is given as a value.", "Part of Sc 3d lies far down, among the s bands, which pull its lower mark down to −10.0 eV, and can pull its centre too, which comes out at −3.91 eV, so neither is given as a value.", "Part of U 6d lies far down, among the s bands, which pull its lower mark down to −13.6 eV, and can pull its centre too, which comes out at −5.77 eV, so neither is given as a value."]}, "run_times": {"this_property": ["Our DFT code, r²SCAN single point with density of states (24 atoms, 80 k-points, 324-point k-mesh for the density of states, spin-polarised): 4.5 min on 16 vCPUs (Intel Xeon)."]}}